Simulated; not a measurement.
{"formula": "BaSiH6", "space_group": "R-3m", "property": "Bader charges", "method": {"name": "r²SCAN, with Bader's analysis of the density", "program": "our DFT code", "known_error": "In our tests on over 100 crystals, our DFT code's and VASP's mean charges of an element differed by 0.01 e in the median, and by about 0.3 e at most, in perchlorates, where our DFT code's match a calculation with all the electrons."}, "notes": ["A Bader charge is not an oxidation state: in a salt it's usually smaller, and in an alloy it also counts how the atoms share the space.", "Our own script averages the atoms' charges, and gives any maximum of the density on a bond between two like atoms of a non-metal or metalloid to those atoms.", "The remaining notes are on the crystal's structure and ground state.", "The gap in r²SCAN is typically 20 to 30% too narrow, by our tests."], "caution": "The crystal's structure or ground state is in some doubt; see the notes after the results.", "values": {"mean_charges_e": {"Ba": 1.49, "Si": 2.81, "H": -0.72}, "mean_basin_volumes_Å3": {"Ba": 25.4, "Si": 4.6, "H": 9.9}}, "structure": {"cell": {"a": 6.861, "c": 6.567}, "sites": [["Ba", "3a", 0, 0, 0], ["Si", "3b", 0, 0, 0.5], ["H", "18h", 0.1074, 0.8926, 0.6451]], "relaxed_in": "r²SCAN", "starting_structure": "a calculated one from the Alexandria database"}, "ground_state": {"method": "r²SCAN", "program": "our DFT code", "energy_above_hull_meV_per_atom": 18, "magnetic_order": "none"}, "notes_on_the_results": {"notes": ["The remaining notes are on the crystal's structure and ground state.", "The crystal lies 18 meV per atom above another structure of this formula, one from our own calculations in space group C2/c."]}, "run_times": {"this_property": ["Our DFT code, r²SCAN single point with Bader charges (8 atoms, 8×8×8 k-mesh): 11 s on 4 vCPUs (Intel Xeon)."]}}